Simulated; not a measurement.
{"material": "amorphous Al₅₅Hf₃₄Mg₁₁ oxynitride with 5% N", "family": "amorphous high-κ oxides", "design": {"base": "Al", "second": "Mg", "second_percent": 11, "third": "Hf", "third_percent": 34, "fourth": null, "fourth_percent": 0, "nitrogen": 5}, "nominal_atomic_percent": {"Al": 21.35, "Hf": 13.2, "Mg": 4.27, "N": 3.06, "O": 58.12}, "method": "The learned potential PET-MAD-S 1.6 cooled 6 melts of about 98 atoms (starting temperature 3700 to 4500 K) at 80 to 99 K/ps, with its pressure corrected to DFT's, to 45% of their starting temperature, and then to 300 K in a few ps. r²SCAN+rVV10 then relaxed each glass's atoms and volume at 0 K. Springs kept the hot anions from pairing. So fast a quench leaves more disorder than a real glass has, and the composition may really crystallise or unmix. VASP then calculated the cells in r²SCAN+rVV10 at one k-point, without spin. A cell counts as relaxed if no force is over 0.15 eV/Å. A learned potential proposes how the ions follow a strain or a field, and directions in which it slides are pinned. That can leave one cell's modulus a fifth too high. The moduli are Voigt's averages, an upper bound. Neighbours are counted within 1.32 times the cation's usual distance to its three nearest anions, and their means are over the cations. The mean bond length averages each kind of bond's median. The formation energy is from the elements' crystals and molecules, whose runs had their own cutoff and k-meshes, with no correction. The electrons' responses are plain r²SCAN's. The spectrum is of independent electrons on a finer mesh, with the empty bands raised by HSE06's shift. Tauc's line is fitted where α is 30,000 to 200,000 per cm, and no gap is given where it ends well below the cells' lowest transitions. The index is at 633 nm, from ε∞ in a finite field, with that spectrum's dispersion.", "check_against_measurements": {"summary": "Against measurements on dense films and bulk glasses of oxides and oxynitrides, this method's mean error, and its root-mean-square error in a change, were: density 1% low and 5% (45 cases); Young's modulus 18% low and 21% (29 cases); index 1% high and 3% (34 cases); dielectric constant κ 3% low and 37% (76 cases); Tauc gap 13% low and 23% (31 cases, and 1 with no value). Over amorphous materials of all sorts, they were 1% high and 2% for 50 bond lengths, and 1% high and 13% for 53 coordination numbers. No formation energy or thermal conductivity was compared.", "properties": {"density": {"bar": "met", "least_change_taken_as_resolved": "12%"}, "Young's modulus": {"bar": "missed, with an error in a change of 21% (23% among films), against a bar of 11% and 64% for predicting no change", "least_change_taken_as_resolved": "26%"}, "refractive index": {"bar": "missed, with an error in a change of 4.1% among films, against a bar of 3.5% and 19% for predicting no change", "least_change_taken_as_resolved": "7%"}, "dielectric constant κ": {"bar": "missed, with an error in a change of 37% (45% among films), against a bar of 15% and 90% for predicting no change", "least_change_taken_as_resolved": "57%"}, "Tauc gap": {"bar": "missed, with an error in a change of 23%, against a bar of 9% and 39% for predicting no change", "least_change_taken_as_resolved": "26%"}, "mean bond length": {"bar": "missed, with an error in a change of 2.7% among films, against a bar of 2% and 22% for predicting no change", "least_change_taken_as_resolved": "4%"}, "mean coordination number": {"bar": "missed, with an error in a change of 13% (15% among films), against a bar of 10% and 69% for predicting no change", "least_change_taken_as_resolved": "17%"}}}, "density_g_per_cm3": {"mean": 5.877, "standard_error": 0.053, "cells": 6}, "youngs_modulus_gpa": {"mean": 152.784, "standard_error": 7.551, "cells": 5}, "refractive_index": {"mean": 1.881, "standard_error": 0.008, "cells": 4}, "static_dielectric_constant": {"mean": 13.491, "standard_error": 0.421, "cells": 4}, "tauc_gap_ev": {"mean": 5.282, "standard_error": 0.046, "cells": 4}, "mean_coordination": {"mean": 5.197, "standard_error": 0.038, "cells": 6}, "mean_bond_length_angstrom": {"mean": 1.96, "standard_error": 0.003, "cells": 6}, "formation_energy_ev_per_atom": {"mean": -3.281, "standard_error": 0.008, "cells": 6}, "reuss_lower_bound_on_youngs_modulus_gpa": 139.617, "neighbours": {"Al": {"N": {"number": 0.286, "median_distance_angstrom": 1.855}, "O": {"number": 4.286, "median_distance_angstrom": 1.807}}, "Hf": {"N": {"number": 0.359, "median_distance_angstrom": 2.128}, "O": {"number": 5.872, "median_distance_angstrom": 2.111}}, "Mg": {"N": {"number": 0.36, "median_distance_angstrom": 2.247}, "O": {"number": 4.76, "median_distance_angstrom": 2.048}}, "N": {"Al": {"number": 2.0, "median_distance_angstrom": 1.855}, "Hf": {"number": 1.556, "median_distance_angstrom": 2.128}, "Mg": {"number": 0.5, "median_distance_angstrom": 2.247}}, "O": {"Al": {"number": 1.574, "median_distance_angstrom": 1.807}, "Hf": {"number": 1.335, "median_distance_angstrom": 2.111}, "Mg": {"number": 0.347, "median_distance_angstrom": 2.048}}}, "spectrum": {"note": "Near and below the gap it includes the defect states that so fast a quench leaves.", "photon_energy_ev": [4.3, 4.8, 5.3, 5.8, 6.3, 6.8, 7.3, 7.8, 8.3], "epsilon_2": [0.0, 0.001, 0.051, 0.205, 0.599, 1.284, 2.103, 2.819, 3.172]}, "notes_on_the_results": {"remarks": ["Cell 6 gave no elastic constants. They came out unstable, which this method's noise can cause.", "HSE06's highest filled and lowest empty levels at Γ, which may be a defect's, lie 4.95, 4.81, 5.04, 4.77 eV apart in the cells. It puts the six levels on each side of the gap 1.08 eV further apart, on average, than r²SCAN does.", "Tauc's line is fitted to the cells' mean r²SCAN spectrum of independent electrons, raised by that much, where α is 30,000 to 200,000 cm⁻¹. α first reaches 10,000 cm⁻¹ at 5.50 eV and 100,000 cm⁻¹ at 6.45 eV.", "The cells' own indices are 1.874, 1.894, 1.892, 1.862, and those cells' mean density is 5.887 g/cm³."]}, "run_times": ["melt and quench on the learned potential PET-MAD-S 1.6 (with VASP's single points, to correct its pressure), 6 runs (98 to 100 atoms): 3,504 to 3,808 s each on 4 vCPUs (Intel Xeon).", "r²SCAN+rVV10 relaxation in VASP, 6 runs (98 to 100 atoms): 288 to 857 s each on 16 vCPUs (AMD EPYC, Intel Xeon).", "r²SCAN response to a field in VASP, 4 runs (98 to 100 atoms): 512 to 1,451 s each on 16 vCPUs (AMD EPYC, Intel Xeon).", "r²SCAN+rVV10 force constants in VASP, 4 runs (98 to 100 atoms): 563 to 931 s each on 16 vCPUs (AMD EPYC, Intel Xeon).", "r²SCAN+rVV10 elastic constants in VASP, 5 runs (98 to 100 atoms): 621 to 1,045 s each on 16 vCPUs (AMD EPYC, Intel Xeon).", "HSE06 levels in VASP, 4 runs (98 to 100 atoms): 171 to 203 s each on 16 vCPUs (AMD EPYC).", "r²SCAN optical spectrum in VASP, 4 runs (98 to 100 atoms): 316 to 791 s each on 16 vCPUs (AMD EPYC).", "r²SCAN+rVV10 elastic constants in VASP, with no result: 904 s on 16 vCPUs (AMD EPYC)."]}